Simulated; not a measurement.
{"formula": "Sr3Mn2VO9", "space_group": "P2/c", "property": "dielectric response", "method": {"name": "r²SCAN+U (U = 1.7 eV on Mn and 1 eV on V) finite displacements for the vibrations and the Born charges, by forces and Berry phases, and HSE06 perturbation theory for the electronic permittivity, at 0 K, in its magnetic order", "program": "dft", "known_error": "In our tests of this method on magnetic insulators in which HSE06 gave a value, most of them with a U, the electronic permittivity was typically 5% from the measured one (12 crystals, whose mean errors reached 10%), and the static one typically 7% (15, many measured at room temperature, whose mean errors reached 21%)."}, "notes": ["Perturbation theory here doesn't take r²SCAN with spin, so the electronic permittivity is HSE06's, on the same structure.", "The indices and the reflectance, at normal incidence, hold well below the gap and above the vibrations, and the polarisability is by Clausius and Mossotti's relation. A single permittivity is a mean over directions, and the single index and the reflectance follow from the mean electronic permittivity. The principal indices are listed lowest first, and the birefringence is their spread.", "Tensors have x along a and y in the plane of a and b, and a Born tensor is that of the atom at its site's listed position, with a row for each direction of the field. An element's sites are numbered in the structure's order.", "The listed frequencies are harmonic, at Γ and transverse, with each degenerate set given once, and a negative one is imaginary. Stability away from Γ wasn't calculated.", "The remaining notes are on the crystal's structure and ground state.", "In our tests on oxides, the gap in r²SCAN with a U missed measured ones by 0.5 eV on average, and was about as often too wide as too narrow.", "r²SCAN+U can choose the wrong magnetic order, or give one to a crystal that really has none."], "caution": "Some of these results are doubtful; see the notes after them.", "structure": {"cell": {"a": 6.665, "b": 5.476, "c": 9.388, "beta": 90.66}, "sites": [["Sr", "2e", 0, 0.2453, 0.25], ["Sr", "4g", 0.3286, 0.2424, 0.5837], ["Mn", "4g", 0.1628, 0.2493, 0.9175], ["V", "2f", 0.5, 0.2589, 0.25], ["O", "2a", 0, 0, 0], ["O", "2c", 0, 0.5, 0], ["O", "2e", 0, 0.7367, 0.25], ["O", "4g", 0.3348, 0.0161, 0.8321], ["O", "4g", 0.3363, 0.2444, 0.087], ["O", "4g", 0.3413, 0.4741, 0.3326]], "relaxed_in": "r²SCAN+U (U = 1.7 eV on Mn and 1 eV on V)", "starting_structure": "a calculated one from the Alexandria database"}, "values": {"static_permittivity": null, "electronic_permittivity": 8.16, "ionic_permittivity": null, "refractive_index": 2.86, "principal_refractive_indices": [2.573, 2.808, 3.158], "birefringence": 0.585, "reflectance_below_the_gap": 0.232, "electronic_polarisability_Å3_per_formula_unit": 28.8, "static_permittivity_tensor": null, "electronic_permittivity_tensor": [[8.33, 0, -1.67], [0, 7.89, 0], [-1.67, 0, 8.26]], "born_charges_e": [{"site": "Sr1", "mean": 2.5, "tensor": [[2.74, 0, -0.02], [0, 2.43, 0], [0.15, 0, 2.34]]}, {"site": "Sr2", "mean": 2.57, "tensor": [[2.48, 0.02, -0.03], [0.05, 2.6, -0.14], [-0.12, -0.07, 2.64]]}, {"site": "Mn", "mean": 4.21, "tensor": [[3.79, -1.53, 0.46], [-1.56, 4.0, 1.67], [1.39, 1.07, 4.83]]}, {"site": "V", "mean": 8.69, "tensor": [[9.81, 0, 0.44], [0, 7.75, 0], [-1.19, 0, 8.49]]}, {"site": "O1", "mean": 0.77, "tensor": [[0.86, 2.94, -1.68], [2.14, 1.04, -1.64], [-2.38, -3.01, 0.41]]}, {"site": "O2", "mean": -3.15, "tensor": [[-2.42, 0.81, 0.51], [2.49, -4.77, -1.88], [0.56, -0.75, -2.26]]}, {"site": "O3", "mean": -2.92, "tensor": [[-1.38, 0, 0.46], [0, -1.59, 0], [-2.87, 0, -5.79]]}, {"site": "O4", "mean": -3.1, "tensor": [[-3.53, 2.17, 1.22], [1.16, -3.21, -0.89], [1.19, -1.42, -2.55]]}, {"site": "O5", "mean": -3.0, "tensor": [[-3.74, -0.04, -2.89], [-0.86, -1.6, -1.28], [-1.3, -0.04, -3.67]]}, {"site": "O6", "mean": -3.63, "tensor": [[-3.8, 2.59, 1.38], [2.11, -4.22, -1.39], [1.7, -2.11, -2.85]]}], "infrared_active_frequencies_cm-1": [-80, 92, 100, 110, 115, 127, 132, 134, 142, 158, 163, 163, 166, 167, 176, 198, 230, 237, 250, 252, 274, 277, 283, 288, 295, 321, 322, 323, 325, 339, 358, 369, 391, 395, 399, 404, 446, 463, 477, 487, 524, 532, 550, 567, 617, 622, 653, 780], "permittivity_that_each_adds": null, "other_optical_frequencies_cm-1": [91, 105, 108, 113, 124, 128, 128, 137, 138, 148, 160, 160, 186, 195, 213, 224, 230, 273, 277, 304, 315, 330, 338, 349, 351, 366, 388, 392, 420, 431, 466, 483, 492, 505, 514, 558, 605, 716, 795], "highest_polar_longitudinal_frequency_cm-1": 793}, "ground_state": {"method": "r²SCAN+U", "program": "dft", "energy_above_hull_meV_per_atom": 48, "magnetic_order": "antiferromagnetic"}, "notes_on_the_results": {"notes": ["In r²SCAN+U (U = 1.7 eV on Mn and 1 eV on V), a Born charge on O is over +5 e in one direction, as in very few of our runs. So the electrons may be near an instability, and these values far off.", "The static permittivity is too unsure to count as a result. A vibration at Γ is imaginary, at 80i cm⁻¹, so in r²SCAN+U the crystal would distort, unless zero-point motion or heat holds it. The ions' response holds only at a minimum. Moving the atoms along the vibration at 80i cm⁻¹ would lower the space group to Pc. From the electrons and the real vibrations alone, the static permittivity would be 43.3 along b, and from 51.1 to 84.1 in the plane of a and c, with a mean of 59.5. That leaves out a polar vibration that came out imaginary or at zero, so a real crystal's value may be far higher for a field along that vibration's dipole.", "The lowest optical vibration's kinetic energy is 91% O, and the highest one's 96% O.", "By site, the lowest vibration's kinetic energy is 63% O1.", "Where the gap without exact exchange is narrow or closed, as it is here, HSE06's electronic permittivity can be far off.", "The structure's symmetry forbids piezoelectricity.", "For comparison, the crystal was relaxed again and calculated wholly in PBEsol, with a U of 3.9 eV on Mn and 2.4 eV on V. Its volume there is 1.0% smaller. Its gap on the k-mesh is then 0.47 eV. That gives a mean electronic permittivity of 10.65 and no firm static one, with the lowest vibration at 71i cm⁻¹. That relaxation, and any run in PBEsol with phonons or Berry phases, count in this record's times, but not in its values.", "The remaining notes are on the crystal's structure and ground state.", "The crystal's relaxation began in space group P-3m1 with 15 atoms in the primitive cell, and didn't keep that symmetry.", "Against the structure on which the magnetic orders were first compared, the lowest one's relaxation shifts atoms by up to 0.12 Å."]}, "run_times": {"this_property": ["r²SCAN+U finite-difference Γ-point phonons with their ground state (60 atoms, 60 k-points, spin-polarised): 86 min on 16 vCPUs (Intel Xeon).", "r²SCAN+U single point with Berry-phase polarisation, 46 runs (60 atoms, 96 k-points, spin-polarised): 90 s to 14 min each on 16 vCPUs (Intel Xeon), summing to 4.8 h.", "HSE06 single point (60 atoms, 12 k-points, spin-polarised): 4.0 min on 16 vCPUs (Intel Xeon).", "HSE06 DFPT permittivity and Born charges with their ground state (60 atoms, 12 k-points, further k-points of its own for the field's response, spin-polarised): 56 min on 32 vCPUs (Intel Xeon).", "PBEsol+U single point, 4 runs (60 atoms, spin-polarised): from 19 s (16 k-points) to 59 s (64 k-points) on 16 vCPUs (Intel Xeon), summing to 2.6 min.", "PBEsol+U search for the lowest filling of the orbitals (60 atoms, 4 k-points, spin-polarised, light settings): 2.4 min on 4 vCPUs (Intel Xeon).", "PBEsol+U relaxation (60 atoms, 36 k-points, spin-polarised, 7 steps): 66 s on 16 vCPUs (Intel Xeon).", "PBEsol+U single point with band energies, 2 runs (60 atoms, 60 k-points, spin-polarised): 1.8 min (bands at 29 k-points) and 3.7 min (bands at 113 k-points) on 16 vCPUs (Intel Xeon).", "PBEsol+U DFPT Γ-point phonons, permittivity and Born charges with their ground state (60 atoms, 60 k-points, 140-point k-mesh for the density and further k-points of its own for the field's response, spin-polarised): 27 min on 32 vCPUs (Intel Xeon).", "Together these used 148 vCPU-hours."]}}